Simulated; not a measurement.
{"fragment": "Rh(cod)Cp", "formula": "RhC13H17", "covered_by": "CO*, 12 in the cell, or 7.6 a nm²", "abbreviations": {"cod": "1,5-cyclooctadiene, C8H12", "Cp": "cyclopentadienyl, C5H5"}, "face": "Rh(111)", "about": "Part of a network of reactions for the thermal atomic layer deposition of Rh on itself. The slab was cut from the crystal at rev-vdW-DF2's lattice (a = 3.811 Å), and is 6.6 Å thick, with its lowest 50% of atoms held. In rev-vdW-DF2's tests of this slab with Cl, CO and an adatom, a finer k-mesh than the energies' moved an energy of adsorption by up to 0.01 eV (0.6%), a wider cell (where the site was the same) by 0.04 eV (2.1%), and more held layers by 0.06 eV (3.0%), where the percentages are of those energies' mean size. The clean slab has no moment in rev-vdW-DF2, but r²SCAN+rVV10 has a magnetic state that is 3 meV an atom lower, which isn't used.", "method": "Plane-wave PAW DFT in our DFT code. rev-vdW-DF2 made the structures and vibrations, from starts that learned potentials proposed, and r²SCAN+rVV10, optB88-vdW and RPBE are single points on those structures. optB88-vdW is close kin to rev-vdW-DF2, so their agreement shows little. RPBE has no dispersion, so it binds large fragments too weakly, to the slab and to each other. A star marks what is adsorbed. Energies are electronic, with no zero-point energy unless they say so. PET-MAD ran with D3 dispersion. The slab is Rh100, with its lowest 50 atoms held, in a cell of 1.57 nm² by 27.5 Å, with a dipole correction. Its k-mesh is 2×2 shifted for structures and 3×3 for energies, which are extrapolated from a Gaussian smearing of 0.2 eV. Each energy had a search for lower electronic states. rev-vdW-DF2's also tested for a magnet, and the other methods have spin only where it found one. In a bond or a structure the slab's atoms are marked (s) and the layer's (l), and z is from the slab's highest atom under the layer alone. Atoms count as bonded within 1.22 times the sum of their covalent radii plus 0.1 Å, and hollows of different stacking aren't told apart. Wavenumbers are with the slab held still, so by the reduced mass the stretch of a bond to one of its atoms is too low, by up to about half where that atom is much the lighter. The layer is held still too, so the stretch of a heavy atom's bond to one of its light atoms can be several times too low. The layer's copies are spectators, and whatever the equation names is added to them. Every structure has that same count, which stay whole on the slab but are arranged anew, and its energy is taken against the layer alone, as its own search arranged it, which needn't be the lowest way. What is added can squeeze the spectators into the rest of a small cell, which can cost more than on a wide face at this coverage. Only a metal atom that is added, bare or in a complex, may bond to spectators, and not if one of its ligands is their like. Any other bond to one counts as another species, and so as another step. Whether such a layer would form, or last at a process's temperature, isn't tested here.", "the_layer_alone_in_rev-vdW-DF2": {"copies_by_their_bonds": {"C to 3 Rh": 9, "C to 1 Rh": 3}}, "known_errors": ["Against 9 binding energies of H, O and small molecules on Ru, Rh and Ir, derived from measurements, the mean absolute error was 0.33 eV (29% of the mean size) in rev-vdW-DF2, 0.49 (43%) in r²SCAN+rVV10, 0.33 (29%) in optB88-vdW and 0.29 (25%) in RPBE. In rev-vdW-DF2, all of them were too strong. RPBE's error is mostly that of NH₃ and two alkanes, which it binds too weakly or not at all. In rev-vdW-DF2, 7 differences between them of over 0.2 eV (0.61 on average) were 25% off, and 100% had the right sign. So rev-vdW-DF2 missed our pass mark (0.2 eV and 25%, with differences under 50% off and 85% right in sign). Trends between faces are barely tested. No measured case had a halogen, a precursor or a large ligand, or was on Mo or a compound.", "In all 26 whole reactions that were checked against tabulated enthalpies (of metal halides, carbonyls and RuO₄), all four methods put the way from the gaseous precursor to the film too far uphill, by a mean 1.6 to 1.9 eV a molecule (47% to 57% of the mean size). Their spread doesn't show this error, and how it's shared among the steps is unknown.", "That check is of clean faces. Among spectators only two values were checked, water's binding among O on Ru and CO's barrier to burning among O on Rh (with 0.44 of a layer, against the measured 0.5), and the mean absolute error was 0.18 eV (20% of the mean size) in rev-vdW-DF2, 0.33 (37%) in r²SCAN+rVV10, 0.18 (21%) in optB88-vdW and 0.27 (30%) in RPBE. These are too few for a pass.", "A lower arrangement may exist. A fragment that is no step's reactant has seldom had such a start.", "Of 161 random states and tops on covered faces, a search twice as long from another seed found one lower by over 0.1 eV for 29 (18%), by 1.12 eV at most, and only a higher one for 25. It found one for 1 of the 2 that had none.", "In 14 random cases with no spin in the narrower cells, VASP's r²SCAN+rVV10 gave the saddles' heights over their two ends within 0.008 eV of this program's on average (1.0% of their mean size), and 0.04 eV at worst."], "search": "The learned potential PET-MAD relaxed 56 starts, and then 48 changes to the lowest. The starts brought the free molecule down onto the layer or into a hole in it, or took its poses from the clean face, so a lower form may lie behind a barrier. Another learned potential relaxed the lowest again. DFT relaxed 6 of the proposed structures. The given state is from one that was taken from the path of a step.", "reaction": "Rh(cod)Cp(g) → Rh(cod)(Cp)*", "its_energy_eV": {"covered": {"rev-vdW-DF2": -2.49, "r²SCAN+rVV10": -2.95, "optB88-vdW": -2.47, "RPBE": 0.12, "range": "3.07 eV, 153% of their mean size (0.48 eV without RPBE)", "signs": "differ, but only by RPBE's"}, "clean": {"rev-vdW-DF2": -1.54, "r²SCAN+rVV10": -1.93, "optB88-vdW": -1.51, "RPBE": 0.18}}, "rise_from_the_clean_face_eV": {"rev-vdW-DF2": -0.94, "r²SCAN+rVV10": -1.02, "optB88-vdW": -0.97, "RPBE": -0.06, "range": "0.96 eV, 128% of their mean size (0.08 eV without RPBE)", "signs": "agree"}, "in_rev-vdW-DF2": {"bonded": "C to 1 Rh (×5)", "bonded_on_the_clean_face": "C to 1 Rh (×5)", "bonds_to_the_slab_Å": {"C22–Rh(s)": [2.26], "C24–Rh(s)": [2.31], "C26–Rh(s)": [2.15], "C28–Rh(s)": [2.29], "C30–Rh(s)": [2.26]}, "own_bonds_Å": {"Rh1–C2": 2.14, "Rh1–C4": 2.12, "C2–C4": 1.42, "C4–C6": 1.51, "C6–C9": 1.54, "Rh1–C12": 2.14, "C9–C12": 1.52, "Rh1–C14": 2.13, "C12–C14": 1.42, "C14–C16": 1.51, "C2–C19": 1.52, "C16–C19": 1.54, "Rh1–C22": 2.33, "Rh1–C24": 2.3, "C22–C24": 1.46, "Rh1–C26": 2.42, "C24–C26": 1.49, "Rh1–C28": 2.31, "C26–C28": 1.49, "Rh1–C30": 2.34, "C22–C30": 1.47, "C28–C30": 1.46}, "bader_charge_e": 0.6, "bader_charges_e": {"Rh1": 0.49, "C2": -0.07, "C4": -0.08, "C6": 0.05, "C9": 0.05, "C12": -0.08, "C14": -0.07, "C16": 0.05, "C19": 0.05, "C22": -0.14, "C24": -0.17, "C26": -0.12, "C28": -0.17, "C30": -0.14}, "work_function_eV": {"the_layer_alone": 6.87, "with_it": 5.02}, "wavenumbers_cm-1": "26 33 43 61 84 90 148 160 166 177 201 239 265 292 316 326 352 370 375 440 466 489 508 538 555 672 676 737 752 769 785 809 812 829 833 835 860 875 884 897 906 917 922 959 965 970 982 990 993 999 1012 1058 1070 1145 1160 1171 1206 1210 1215 1225 1227 1251 1283 1288 1314 1317 1322 1326 1362 1364 1416 1424 1440 1455 1461 1470 2910 2912 2961 2968 2972 2974 2998 3004 3010 3015 3024 3026 3031 3112 3117 3127 3130", "to_the_nearest_spectators_Å": ["H29–O(l) 2.47", "H31–O(l) 2.48", "H25–O(l) 2.50"], "structure_Å": "Rh1 0.00 0.00 4.03; C2 -1.27 -0.95 5.47; H3 -2.00 -1.53 4.89; C4 -1.46 0.45 5.51; H5 -2.33 0.85 4.98; C6 -0.87 1.39 6.54; H7 -1.47 1.35 7.47; H8 -0.97 2.41 6.15; C9 0.62 1.09 6.83; H10 1.11 2.02 7.17; H11 0.72 0.37 7.65; C12 1.34 0.58 5.60; H13 2.04 1.28 5.13; C14 1.53 -0.79 5.29; H15 2.37 -1.04 4.64; C16 0.97 -1.96 6.08; H17 1.03 -2.85 5.44; H18 1.62 -2.16 6.95; C19 -0.49 -1.74 6.51; H20 -0.97 -2.72 6.65; H21 -0.55 -1.23 7.48; C22 0.74 -1.01 2.07; H23 1.35 -1.86 2.38; C24 1.16 0.39 2.09; H25 2.15 0.74 2.37; C26 -0.03 1.27 1.97; H27 -0.05 2.26 2.45; C28 -1.20 0.35 2.09; H29 -2.20 0.67 2.37; C30 -0.73 -1.03 2.07; H31 -1.32 -1.90 2.37; Rh(s) 1.36 -0.48 -0.03; Rh(s) 0.00 1.82 -0.11; Rh(s) -1.33 -0.48 -0.04; O(l) -3.68 2.64 2.54; O(l) -3.78 -2.20 2.52; O(l) 4.64 0.85 2.62"}, "run_times": ["a search for a fragment's layers with the learned potential PET-MAD (162 atoms): 3,281 s on 16 vCPUs (AMD EPYC).", "anneals by molecular dynamics, and relaxations with a learned potential, and not DFT (124 atoms): 139 s on one shared H100.", "relaxations with a learned potential, and not DFT, 2 runs (124 to 155 atoms): 2 to 5 s each on one shared H100.", "rev-vdW-DF2 relaxation of a slab in our DFT code, 10 runs (124 to 155 atoms): 182 to 3,339 s each on 16 vCPUs (AMD EPYC, Intel Xeon).", "rev-vdW-DF2 single point on a slab in our DFT code, with a search for lower electronic states, 4 runs (124 to 155 atoms): 228 to 2,929 s each on 16 vCPUs (Intel Xeon).", "a search for a fragment's poses with the learned potential PET-MAD (131 atoms): 1,422 s on 16 vCPUs (AMD EPYC).", "a search for a fragment's poses among spectators with the learned potential PET-MAD (155 atoms): 828 s on 16 vCPUs (AMD EPYC).", "r²SCAN+rVV10 single point on a slab in our DFT code, with a search for lower electronic states, 2 runs (124 to 155 atoms): 565 to 824 s each on 16 vCPUs (AMD EPYC, Intel Xeon).", "optB88-vdW single point on a slab in our DFT code, with a search for lower electronic states, 2 runs (124 to 155 atoms): 193 to 340 s each on 16 vCPUs (AMD EPYC, Intel Xeon).", "RPBE single point on a slab in our DFT code, with a search for lower electronic states, 2 runs (124 to 155 atoms): 100 to 138 s each on 16 vCPUs (AMD EPYC, Intel Xeon).", "rev-vdW-DF2 force constants of an adsorbate by finite differences in our DFT code, 6 runs (155 atoms): 1,243 to 5,672 s each on 16 vCPUs (AMD EPYC, Intel Xeon)."]}